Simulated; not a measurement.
{"formula": "AgPF6", "space_group": "Fm-3m", "property": "band gap", "method": {"name": "HSE06, without phonons or spin–orbit coupling, but for the values that name the coupling", "program": "dft", "known_error": "In our tests on ten ionic halides to which it gave 4 to 6 eV, HSE06 was 1.1 to 2.6 eV narrower than the measured band gap."}, "notes": ["The change that spin–orbit coupling makes to the gap is from HSE06 made self-consistent with it."], "caution": "The crystal's structure or ground state is in some doubt; see the notes after the results.", "values": {"band_gap_eV": 5.47, "gap_type": "direct", "valence_top_at": "Γ", "conduction_bottom_at": "Γ", "least_direct_gap_eV": 5.47, "band_gap_with_spin_orbit_eV": 5.36, "least_direct_gap_with_spin_orbit_eV": 5.36}, "structure": {"cell": {"a": 8.142}, "sites": [["Ag", "4a", 0, 0, 0], ["P", "4b", 0.5, 0.5, 0.5], ["F", "24e", 0.3014, 0, 0]], "relaxed_in": "r²SCAN", "starting_structure": "a calculated one from the Materials Project"}, "ground_state": {"method": "r²SCAN", "program": "dft", "energy_above_hull_meV_per_atom": 34, "band_gap_eV": 3.9, "magnetic_order": "none"}, "notes_on_the_results": {"notes": ["The valence bands are as high at X, to within 0.01 eV.", "The remaining notes are on the crystal's structure and ground state.", "The crystal lies 34 meV per atom above another structure of this formula, one from Alexandria in space group R-3."]}, "run_times": {"this_property": ["HSE06 single point (8 atoms, 4×4×4 k-mesh): 13 s on 16 vCPUs (AMD EPYC).", "r²SCAN+SOC single point with band energies (8 atoms, 4×4×4 k-mesh, with a search for the band edges over many further k-points): 5 s on 16 vCPUs (AMD EPYC).", "HSE06+SOC single point with band energies (8 atoms, 4×4×4 k-mesh, bands at 1 k-point): 39 s on 16 vCPUs (AMD EPYC).", "Together these used 15 vCPU-minutes."]}}